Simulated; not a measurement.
{"material": "amorphous Ge₄₉Te₂₉Se₂₂", "nominal_atomic_percent": {"Ge": 49.0, "Se": 22.0, "Te": 29.0}, "how_its_cells_were_made": "A learned potential (a NEP) cooled 6 melts of about 100 atoms (starting temperature 1200 K) at 0.7 K/ps, under 0.3 GPa, and another, PET-MAD, annealed them. VASP, in r²SCAN+rVV10 without spin, then relaxed each glass's atoms and volume at 0 K. The melts were cooled under a load, which was chosen to bring six trial glasses near their measured densities. So fast a quench leaves more disorder than a real glass has, and the composition may really crystallise or unmix.", "cell": "Number 1 of 6. One cell's values scatter about the glass's.", "atoms_in_the_cell": {"Ge": 49, "Se": 22, "Te": 29}, "structure": {"method": "A learned potential's quench, last relaxed in r²SCAN+rVV10 by our DFT code.", "cubic_cell_side_angstrom": 14.352, "positions_angstrom": {"Ge": [[6.28, 5.99, 1.72], [0.32, 13.69, 11.63], [2.38, 8.82, 0.38], [13.03, 3.95, 3.0], [4.51, 4.22, 1.96], [8.92, 10.17, 9.65], [12.46, 4.74, 6.61], [12.91, 1.98, 4.53], [12.87, 11.47, 1.22], [3.92, 11.83, 14.27], [6.99, 4.9, 9.08], [2.23, 5.17, 1.76], [2.89, 1.4, 4.37], [10.48, 13.3, 10.39], [8.83, 2.11, 8.99], [11.2, 8.66, 6.42], [4.35, 13.97, 12.96], [0.38, 3.64, 13.31], [7.31, 13.22, 8.62], [0.47, 10.36, 0.11], [11.01, 10.95, 2.87], [7.7, 8.75, 2.18], [12.19, 10.41, 4.96], [5.47, 1.98, 7.63], [9.2, 3.84, 3.16], [12.22, 4.77, 10.69], [6.93, 13.17, 0.62], [2.93, 8.12, 8.9], [11.86, 8.2, 8.99], [5.53, 13.12, 4.91], [11.95, 2.25, 10.88], [13.87, 7.43, 3.46], [13.64, 10.29, 12.29], [7.7, 9.25, 7.63], [4.01, 9.4, 5.74], [4.34, 11.03, 2.33], [10.13, 13.3, 3.05], [1.37, 6.61, 14.21], [5.63, 2.51, 0.33], [6.32, 7.3, 8.41], [0.15, 5.7, 10.09], [7.94, 1.61, 3.76], [6.67, 2.81, 5.62], [0.73, 4.33, 6.94], [12.18, 4.28, 0.01], [10.5, 8.2, 12.73], [4.56, 11.22, 8.9], [12.3, 14.07, 3.87], [2.63, 2.51, 12.7]], "Se": [[6.61, 0.32, 12.9], [3.45, 8.82, 2.52], [9.59, 14.16, 8.19], [6.67, 7.87, 0.24], [1.6, 12.47, 14.14], [4.33, 7.17, 6.97], [2.51, 10.25, 7.62], [3.24, 1.07, 0.23], [9.08, 8.0, 10.65], [0.67, 3.5, 9.31], [7.19, 7.02, 3.71], [12.82, 8.11, 11.75], [3.32, 12.19, 4.14], [8.77, 13.98, 4.9], [9.65, 1.88, 11.34], [9.01, 9.34, 5.64], [11.1, 2.8, 1.84], [11.06, 11.06, 9.22], [10.03, 9.11, 1.71], [5.95, 10.74, 6.81], [3.91, 9.75, 13.14], [6.51, 1.06, 9.6]], "Te": [[4.31, 3.82, 4.74], [14.35, 7.31, 8.0], [13.32, 7.34, 0.88], [11.72, 11.83, 13.19], [6.89, 11.07, 3.05], [5.77, 0.51, 2.65], [9.38, 14.26, 0.78], [0.82, 2.92, 1.57], [0.25, 9.78, 4.22], [13.02, 0.28, 9.51], [4.38, 4.03, 8.7], [3.83, 0.17, 6.7], [10.84, 5.57, 8.58], [7.69, 11.98, 11.06], [12.44, 12.71, 6.12], [7.78, 4.98, 6.46], [1.57, 6.0, 4.16], [7.99, 4.25, 0.74], [0.66, 1.67, 6.07], [10.38, 5.36, 12.54], [2.91, 0.48, 10.87], [11.6, 6.56, 4.68], [0.59, 11.33, 10.31], [4.62, 4.19, 12.73], [5.25, 8.91, 10.25], [12.82, 1.7, 13.27], [10.94, 2.66, 6.08], [14.1, 13.61, 2.12], [2.02, 6.94, 11.48]]}}, "density": {"method": "The volume that VASP's r²SCAN+rVV10 gave after the learned potential's quench.", "known_error": "It was about 4% under the measured density in 32 chalcogenide glasses and films.", "g_per_cm3": 5.05}, "thermal_conductivity": {"method": "Calculated by the harmonic theory of Allen and Feldman, in r²SCAN+rVV10 without spin, by our plane-wave PAW DFT code. That relaxed the cell's atoms again at its volume, to 0.003 eV/Å, and found its force constants by perturbation theory, at 300 eV and Γ. They were interpolated to 4×4×4 wavevectors. The long-ranged forces of the Born charges are left out in this cell, where the filled and empty levels at that k-point, which may be a defect's, lie within 0.5 eV, and the levels there are smeared by 0.05 eV. A mode's diffusivity sums its couplings to the others by the heat flux, and we gave that sum's delta function a Gaussian's standard deviation of 0.38 meV, which is four spacings of the lower half of the modes. The modes have Bose–Einstein statistics, and the structure is frozen at every temperature. Anharmonicity, the long free paths of sound waves, any electrons' heat and a film's interfaces are left out.", "known_error": "It usually reads low, and it failed its check on changes. For about 35 chalcogenide glasses and films at room temperature, it gave a median of about 0.75 of the measured value, and 0.6 to 1.15 for eight in ten. Most bulk selenides read about 0.7, as did Ge₂Sb₂Te₅, the best-measured film, while one laboratory's films and two Te-rich glasses mostly read high. It followed the changes among bulk Ge–Ga–Se glasses, but among like tellurides it did worse than assuming none. Other temperatures are unchecked, and many such glasses soften or crystallise below 600 K.", "at_300_k_w_per_m_k": 0.163, "along_x_y_and_z_at_300_k_w_per_m_k": [0.162, 0.192, 0.135], "by_temperature_w_per_m_k": {"100 K": 0.148, "150 K": 0.157, "200 K": 0.16, "250 K": 0.162, "300 K": 0.163, "400 K": 0.164, "500 K": 0.164, "600 K": 0.165}}, "run_times": ["r²SCAN+rVV10 relaxation, perturbation theory and Allen–Feldman sums in our DFT code (100 atoms): 1,065 s on 16 vCPUs (AMD EPYC)."]}